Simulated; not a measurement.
{"formula": "Y4Ni2Ru", "space_group": "C2/m", "property": "relaxed structure and formation energy", "method": {"name": "r²SCAN", "program": "dft", "known_error": "On alloys and other crystals with few anions or none in our tests, it missed measured formation enthalpies by 0.05 eV per atom and volumes by 1.5% on average. Its competing phases and elements may have used any of our builds. Put on one zero, their energies agreed within 0.13 meV per atom in nine of ten, but about one magnetic run in fifty ended in another state."}, "notes": ["A learned potential took the relaxation's first steps, and DFT finished it. No distortion of lower symmetry was looked for, except any that an order of spins or orbitals brings, so the crystal may be unstable against one.", "The hull is built from a list of measured and predicted phases of these elements, in the same method. Most of those were relaxed by a learned potential and then loosely by DFT, which in a few left the potential's cell as it was.", "In our tests the cohesive energies of 22 transition metals missed by 0.4 eV per atom on average, and a compound carries its elements' errors in proportion.", "The states at the Fermi level are averaged over about 0.1 eV.", "A label such as Y1 counts that element's sites, in the structure's order.", "The formation energy is relative to hcp Y (ferromagnetic in r²SCAN, unlike the real metal; the moments lower that metal by about 40 meV per Y atom), ferromagnetic fcc Ni and hcp Ru.", "Our list of phases has no other structure of this formula, so none was compared."], "values": {"formation_energy_eV_per_atom": -0.263, "energy_above_hull_meV_per_atom": 91, "cohesive_energy_eV_per_atom": 4.85, "band_gap_eV": 0.0, "states_at_fermi_level_per_eV_per_atom": 0.69, "unenhanced_sommerfeld_coefficient_mJ_per_K2_per_mol_of_atoms": 1.62, "density_g_per_cm3": 6.09, "volume_Å3_per_atom": 22.37, "magnetic_order": "none", "dimensions_of_bonding": 3, "is_polar": false, "nearest_neighbours_Å": {"Ni–Ni": 2.42, "Y–Ru": 2.72}, "neighbours": {"Y1": "1 Ru at 2.72 Å, 5 Ni (2 at 2.91, 1 at 3.09 and 2 at 3.11 Å) and 5 Y at 3.41 to 3.69 Å", "Y2": "2 Ru at 2.72 Å, 2 Ni at 2.86 Å and 5 Y (2 at 3.34, 2 at 3.41 and 1 at 3.69 Å) [1 more Ni at 3.57 Å]", "Ni": "1 Ni at 2.42 Å and 7 Y at 2.86 to 3.11 Å", "Ru": "6 Y at 2.72 Å [octahedron, angles 78 to 102°]"}, "shortest_distances_of_other_pairs_Å": {"Ni–Ru": 3.28}, "lowest_mixture_of_other_formulas": [{"formula": "YNi", "space_group": "Pnma", "share_of_atoms": 0.571, "formation_energy_eV_per_atom": -0.374, "structure_is_from": "the Materials Project"}, {"formula": "Y7Ru3", "space_group": "Pnma", "share_of_atoms": 0.286, "formation_energy_eV_per_atom": -0.326, "structure_is_by_analogy": true}, {"formula": "Y3Ru2", "space_group": "I4/mmm", "share_of_atoms": 0.143, "formation_energy_eV_per_atom": -0.331, "structure_is_by_analogy": true}], "energy_above_that_mixture_meV_per_atom": 91}, "structure": {"cell": {"a": 10.739, "b": 4.237, "c": 8.496, "beta": 125.87}, "sites": [["Y", "4i", 0.082, 0, 0.3702], ["Y", "4i", 0.3094, 0, 0.9047], ["Ni", "4i", 0.3659, 0, 0.3623], ["Ru", "2a", 0, 0, 0]], "relaxed_in": "r²SCAN", "before_relaxation": {"source": "a calculated one from the Alexandria database", "space_group": "C2/m", "cell": {"a": 10.751, "b": 4.315, "c": 8.461, "beta": 126.02}, "sites": [["Y", "4i", 0.0835, 0, 0.373], ["Y", "4i", 0.3108, 0, 0.9084], ["Ni", "4i", 0.3639, 0, 0.358], ["Ru", "2a", 0, 0, 0]]}}, "notes_on_the_results": {"notes": ["No lower state came from starting with parallel or opposed spins."]}, "run_times": {"relaxation_and_ground_state": ["The learned potential PET-OMat, first guess at the structure, which DFT may not use (7 atoms): 11 s on 4 vCPUs (Intel Xeon).", "r²SCAN single point, 9 runs (7 atoms): from 8 s (200 k-points, light settings) to 29 s (200 k-points, spin-polarised, light settings) on 4 vCPUs, summing to 2.5 min.", "r²SCAN single point, 3 runs: from 10 s (7 atoms, 576 k-points) to 24 s (14 atoms, 120 k-points, spin-polarised, light settings) on 16 vCPUs, summing to 49 s.", "r²SCAN relaxation (7 atoms, 288 k-points, 7 steps): 12 s on 16 vCPUs (AMD EPYC).", "r²SCAN single point with band energies (7 atoms, 300 k-points, bands at 404 k-points): 9 s on 16 vCPUs (AMD EPYC).", "Together these used 30 vCPU-minutes."]}}